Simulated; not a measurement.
{"material": "PdSbS", "space_group": "P2_13 (198)", "method": "Plane-wave PAW DFT in our DFT code, on a perfect, fully ordered crystal, which may really be disordered, or stable only at another pressure or temperature. The main method, r²SCAN, relaxed it at 0 K within its space group, and searched its primitive cell for a lower electronic or magnetic state. Its Fermi surface is in r²SCAN, PBEsol, LAK (the meta-GGA of Lebeda, Aschebrock and Kümmel), HSE06 and r²SCAN with spin–orbit coupling, all from that structure and any moments, with no further search. Spin–orbit coupling is left out unless it's named. The interpolated bands were cut into sheets at a row of energies, for a thermal mean at 295 K, and Chambers's formula was summed over the electrons' semiclassical orbits on them, without magnetic breakdown. Except in any section on phonons, the scattering isn't calculated. Every state is assumed to have either the same mean free path λ or the same relaxation time, whose size then cancels from the weak-field Hall coefficient.", "definitions": "The Hall tensor R is that of E = (R B) × J, and is negative for electrons. Its mean is a third of its trace. The Hall density is 1/|eR|, from that mean, and counts the carriers only for a single round pocket. ρλ is the resistivity times an equal path, and its mean is that of the mean conductivity. The Hall mobility is the size of the mean R over the mean resistivity, so in an anisotropic metal it mixes directions. It's left out where the anisotropy is extreme, or puts it above the mobility for every choice of axes. The ballistic conductance is per area of the named plane. x lies along a, y in the plane of a and b, and z at right angles to both.", "tests": "Our tests, as shares of a Hall tensor's largest component (or of 0.5e-10 m³/C, if that is more), for assumed scattering: in the main method, finer meshes and sheets moved about 4,000 metals' tensors at 0 K by a median 0.3%, about one in 100 by over 10%, and the worst by 56%. Our own sum over the triangles stands in for the orbits where the usual sheets failed, where ρλ differs over tenfold between directions, or where the tensors at 0 and 295 K lie very far apart. In PBEsol, VASP with BoltzTraP2 repeated 131 cells of up to 8 atoms within a median 2.5% for equal paths and 5% for equal times, though a tenth were over about 20% off, and the worst 73%. The finer settings moved the mean transverse magnetoresistance at 100 T nm by a median 0.3% of itself and up to 20%, where it's over 0.001%. HSE06's k-mesh is twice as coarse as the others', and neither it nor the phonons' meshes were tested.", "lab_check": "Our Hall coefficients missed their lab check, which was fixed beforehand for equal paths. In 15 nonmagnetic compounds at room temperature, two of them silicides and none an aluminide, the main method's differed from the measured ones by a median 59%, with one sign wrong, and 5 of 14 elements' signs were wrong too. For equal times the compounds' differed by 57%, with no sign wrong. With the phonons' own scattering they differed by 39%, with no sign wrong, in the 14 that gave a value. Most of the measurements are of films or were read off figures, and three doubtful ones were left out. Other studies of three of our worst misses, which we looked for only afterwards, differ from those used by up to tenfold and lie nearer to ours, so these figures may overstate our errors up to twofold.", "series": ["Crystals in P2_13 with 4 S, 4 Sb and 4 X in the primitive cell: Hall coefficients", "Crystals in P2_13 with 4 Pd, 4 Sb and 4 X in the primitive cell: Hall coefficients"], "doubts": ["Some of these results are doubtful; see the notes after them."], "with_the_phonons'_scattering": "Its phonons weren't calculated, so its stability is unchecked too.", "Hall_coefficient_at_295_K_for_assumed_scattering_1e-10_m3_C": {"r²SCAN": {"equal_mean_free_paths": 8.06, "equal_relaxation_times": -10.7}, "PBEsol": {"equal_mean_free_paths": 6.93, "equal_relaxation_times": -9.46}, "LAK": {"equal_mean_free_paths": 9.68, "equal_relaxation_times": -9.9}, "HSE06": {"equal_mean_free_paths": 10.0, "equal_relaxation_times": -9.66}, "r²SCAN with spin–orbit coupling": {"equal_mean_free_paths": 7.62, "equal_relaxation_times": -11.5}}, "its_mean_for_equal_paths": {"sign": "All 5 methods with a value have it positive, though they share that assumption.", "range_across_methods_1e-10_m3_C": 3.07, "as_percent_of_their_mean_size": 36.0, "equal_times_give_the_opposite_sign_in": ["r²SCAN", "PBEsol", "LAK", "HSE06", "r²SCAN with spin–orbit coupling"]}, "by_band_in_r²SCAN_for_equal_paths": {"about": "The bands near the Fermi level, upwards in energy, but for those with next to no part. Two that a screw axis sticks together on a face of the zone count as one.", "bands": [{"percent_of_the_conductivity": 61.1, "part_of_the_mean_Hall_coefficient_1e-10_m3_C": 17.8}, {"percent_of_the_conductivity": 38.9, "part_of_the_mean_Hall_coefficient_1e-10_m3_C": -9.7}]}, "magnetoresistance": {"about": "The rise of the resistivity in a field, in % and to no finer than 0.001, for equal paths. It depends only on the field times the path. A mean is over fields and currents along x, y and z. These values have no lab check.", "transverse_mean": {"r²SCAN": {"100 T nm": 1.7, "1000 T nm": 73.0}, "PBEsol": {"100 T nm": 2.0, "1000 T nm": 68.0}, "LAK": {"100 T nm": 1.4, "1000 T nm": 78.0}, "HSE06": {"100 T nm": 1.5, "1000 T nm": 77.0}, "r²SCAN with spin–orbit coupling": {"100 T nm": 2.1, "1000 T nm": 81.0}}, "longitudinal_mean": {"r²SCAN": {"100 T nm": 0.57, "1000 T nm": 16.0}, "PBEsol": {"100 T nm": 0.76, "1000 T nm": 19.0}, "LAK": {"100 T nm": 0.42, "1000 T nm": 13.0}, "HSE06": {"100 T nm": 0.43, "1000 T nm": 13.0}, "r²SCAN with spin–orbit coupling": {"100 T nm": 0.58, "1000 T nm": 12.0}}}, "Fermi_surface": {"r²SCAN": {"rho_lambda_1e-16_ohm_m2": 34.4, "mean_speed_1e5_m_s": 4.17, "ballistic_conductance_1e15_S_m2": {"(001)": 0.222, "(110)": 0.215, "(111)": 0.215}}, "PBEsol": {"rho_lambda_1e-16_ohm_m2": 30.0, "mean_speed_1e5_m_s": 3.88, "ballistic_conductance_1e15_S_m2": {"(001)": 0.251, "(110)": 0.247, "(111)": 0.249}}, "LAK": {"rho_lambda_1e-16_ohm_m2": 39.6, "mean_speed_1e5_m_s": 4.42, "ballistic_conductance_1e15_S_m2": {"(001)": 0.196, "(110)": 0.187, "(111)": 0.184}}, "HSE06": {"rho_lambda_1e-16_ohm_m2": 38.7, "mean_speed_1e5_m_s": 5.13, "ballistic_conductance_1e15_S_m2": {"(001)": 0.2, "(110)": 0.191, "(111)": 0.189}}, "r²SCAN with spin–orbit coupling": {"rho_lambda_1e-16_ohm_m2": 34.5, "mean_speed_1e5_m_s": 4.1, "ballistic_conductance_1e15_S_m2": {"(001)": 0.22, "(110)": 0.215, "(111)": 0.214}}}, "at_0_K": {"Hall_coefficient_1e-10_m3_C": {"r²SCAN": {"equal_mean_free_paths": 11.0, "equal_relaxation_times": -10.8}}, "largest_change_of_a_component_with_finer_meshes_and_sheets_in_r²SCAN": {"equal_mean_free_paths": {"1e-10_m3_C": 0.024, "percent_of_the_largest_component": 0.2}, "equal_relaxation_times": {"1e-10_m3_C": 0.022, "percent_of_the_largest_component": 0.2}}}, "copper_calculated_likewise": {"Hall_coefficient_at_295_K_1e-10_m3_C": {"with_the_phonons'_scattering": {"r²SCAN": -0.399, "PBEsol": -0.389, "RPBE": -0.477}, "equal_mean_free_paths": {"r²SCAN": -0.357, "PBEsol": -0.358, "LAK": -0.35, "HSE06": -0.375}, "equal_relaxation_times": {"r²SCAN": -0.452, "PBEsol": -0.453, "LAK": -0.444, "HSE06": -0.472}}, "transverse_magnetoresistance_at_100_T_nm_percent": {"r²SCAN": 0.027, "PBEsol": 0.027, "LAK": 0.027, "HSE06": 0.028}}, "structure_in_r²SCAN": {"conventional_cell": {"lengths_A": [6.2434, 6.2434, 6.2434], "angles_deg": [90.0, 90.0, 90.0]}, "primitive_vectors_A": [[6.2434, 0.0, 0.0], [0.0, 6.2434, 0.0], [0.0, 0.0, 6.2434]], "fractional_sites": [["Pd", 0.0084, 0.0084, 0.0084], ["Pd", 0.4916, 0.9916, 0.5084], ["Pd", 0.9916, 0.5084, 0.4916], ["Pd", 0.5084, 0.4916, 0.9916], ["Sb", 0.3812, 0.3812, 0.3812], ["Sb", 0.1188, 0.6188, 0.8812], ["Sb", 0.6188, 0.8812, 0.1188], ["Sb", 0.8812, 0.1188, 0.6188], ["S", 0.6115, 0.6115, 0.6115], ["S", 0.8885, 0.3885, 0.1115], ["S", 0.3885, 0.1115, 0.8885], ["S", 0.1115, 0.8885, 0.3885]]}, "notes_on_the_results": {"doubts": ["The mean Hall coefficient's sign depends on the scattering: r²SCAN's for equal paths is the opposite of that for equal times, and so may be wrong."]}, "run_times": ["r²SCAN relaxation of the crystal, with a search for lower electronic states, in our DFT code (12 atoms): 139 s on 32 vCPUs (AMD EPYC 9755).", "r²SCAN Fermi sheets at 295 K, with their orbits in a magnetic field, in our DFT code (12 atoms): 200 s on 16 vCPUs (Intel Xeon).", "r²SCAN Fermi sheets at 0 K, with their orbits in a magnetic field, in our DFT code, 2 runs (12 atoms): 13 to 29 s each on 16 vCPUs (AMD EPYC).", "PBEsol Fermi sheets at 295 K, with their orbits in a magnetic field, in our DFT code (12 atoms): 48 s on 16 vCPUs (AMD EPYC).", "LAK Fermi sheets at 295 K, with their orbits in a magnetic field, in our DFT code (12 atoms): 37 s on 16 vCPUs (AMD EPYC).", "HSE06 Fermi sheets at 295 K, with their orbits in a magnetic field, in our DFT code (12 atoms): 138 s on 16 vCPUs (Intel Xeon).", "r²SCAN with spin–orbit coupling Fermi sheets at 295 K, with their orbits in a magnetic field, in our DFT code (12 atoms): 280 s on 16 vCPUs (Intel Xeon)."]}